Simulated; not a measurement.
{"formula": "KBa2O", "space_group": "Cmme", "property": "plasma frequency and Fermi velocity", "method": {"name": "r²SCAN+rVV10", "program": "The DFT code and BoltzTraP2 26.3.1", "known_error": "In our tests on 28 metals, its plasma frequencies missed the measured ones by 13% in the median and were mostly too high, most of all in the magnets Fe and FeSn, at 1.7 and 2.6 times the measured."}, "notes": ["BoltzTraP2 interpolated the bands from 602 irreducible k-points. The sums over the Fermi surface are at 300 K, without spin–orbit coupling. The plasma frequency is Drude's, unscreened. All electrons are taken to have one mean free path λ, which isn't calculated. Correlations that make electrons heavier are left out.", "These are the figures of the magnetic order that is given, and can change much with that order."], "structure": {"cell": {"a": 6.464, "b": 20.31, "c": 6.747}, "sites": [["K", "4g", 0, 0.25, 0.2643], ["Ba", "8m", 0, 0.0661, 0.8017], ["O", "4a", 0.25, 0, 0]], "relaxed_in": "r²SCAN+rVV10", "starting_structure": "a calculated one, made by putting other elements into a structure from the Materials Project or the Crystallography Open Database and relaxing it with the learned potential PET-OMat"}, "values": {"plasma_frequency_eV": 1.91, "rms_fermi_velocity_1e5_m_per_s": 3.78, "resistivity_times_mean_free_path_1e-16_ohm_m2": 54.2, "lowest_plasma_frequency_eV": 1.08, "highest_plasma_frequency_eV": 2.34, "resistivity_times_mean_free_path_along_best_axis_1e-16_ohm_m2": 35.0, "resistivity_times_mean_free_path_along_worst_axis_1e-16_ohm_m2": 140, "spin_polarisation_of_current_percent": -13}, "ground_state": {"method": "r²SCAN+rVV10", "program": "dft", "energy_above_hull_meV_per_atom": null, "magnetic_order": "ferrimagnetic"}, "notes_on_the_results": {"notes": ["The plasma frequency is 2.34 eV along a, 2.08 along c and 1.08 along b, with a root mean square of 1.91.", "The resistivity times λ is 35.0 × 10⁻¹⁶ Ω m² along a, 50.8 along c and 140 along b, with a harmonic mean of 54.2.", "The mean plasma frequency is 1.26 eV for the majority spin and 1.43 eV for the minority spin, which add in squares. In these sums the two spins have 0.31 and 0.23 states per eV and atom, with root-mean-square velocities of 3.29 and 4.35 × 10⁵ m/s. With one relaxation time, the current's spin polarisation is 13%, in favour of the minority spin.", "The remaining notes are on the crystal's structure and ground state.", "The spin density's absolute value adds up to 1.09 μB per formula unit, and the moments within atomic spheres, without their signs, to 0.05. Before it's relaxed, this state lies 15.4 meV per atom below the one without spin. DFT often gives a metal weak moments that the real one lacks, so this one's may not be real.", "The lowest antiferromagnetic state lies 3.8 meV per atom above this one, with the full k-points and before either is relaxed.", "The energy above the hull has no value, since the competing phases weren't searched for spins that no one atom holds, which could lower them too."]}, "run_times": {"this_property": ["r²SCAN+rVV10 single point with band energies, 2 runs (8 atoms, 288 k-points, spin-polarised): 2.8 min (bands at 42 k-points) and 4.0 min (bands at 98 k-points) on 4 vCPUs (Intel Xeon).", "r²SCAN+rVV10 single point with band energies, 5 runs (8 atoms, 288 k-points, spin-polarised): from 76 s (bands at 320 k-points) to 2.2 min (bands at 602 k-points) on 16 vCPUs (Intel Xeon), summing to 7.8 min.", "BoltzTraP2, band interpolation and Boltzmann transport, 4 runs (8 atoms, 11 bands): from 3 s (42 irreducible k-points) to 6 s (602 irreducible k-points) on 4 vCPUs, summing to 17 s.", "Together these used 2.5 vCPU-hours."]}}